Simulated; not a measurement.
{"formula": "C16H14CaN2O4", "space_group": "C2/c", "property": "effective masses", "method": {"name": "r²SCAN+rVV10 without spin–orbit coupling or phonons, as the bare bands' conductivity masses, averaged over each edge's carriers at 300 K", "program": "The DFT code and BoltzTraP2 26.3.1"}, "notes": ["A carrier's mass is the harmonic mean over directions.", "The distance to the next band is the least at one k-point, among the states within 0.1 eV of the edge.", "Values are capped at 50 mₑ. A heavier mass is only rough, and the interpolation's noise can make it far too light.", "The remaining notes are on the crystal's structure and ground state.", "The gap in r²SCAN+rVV10 is typically 20 to 30% too narrow, by our tests."], "caution": "Some of these results are doubtful; see the notes after them.", "structure": {"cell": {"a": 10.418, "b": 20.745, "c": 6.738, "beta": 104.48}, "sites": [["Ca", "4e", 0, 0.0517, 0.25], ["C", "8f", 0.0328, 0.2101, 0.3576], ["C", "8f", 0.0353, 0.3286, 0.3497], ["C", "8f", 0.07, 0.2695, 0.4586], ["C", "8f", 0.121, 0.1529, 0.6515], ["C", "8f", 0.1412, 0.2677, 0.6658], ["C", "8f", 0.1488, 0.4587, 0.9953], ["C", "8f", 0.1674, 0.209, 0.7621], ["C", "8f", 0.2286, 0.0509, 0.0821], ["O", "8f", 0.1236, 0.0208, 0.9905], ["O", "8f", 0.2316, 0.0869, 0.2319], ["N", "8f", 0.0569, 0.1529, 0.4557], ["H", "8f", 0.0667, 0.3731, 0.432], ["H", "8f", 0.0647, 0.4326, 0.9016], ["H", "8f", 0.1269, 0.4899, 0.4968], ["H", "8f", 0.1353, 0.106, 0.7254], ["H", "8f", 0.1744, 0.313, 0.7427], ["H", "8f", 0.1671, 0.4423, 0.1541], ["H", "8f", 0.2212, 0.2046, 0.9212]], "relaxed_in": "r²SCAN+rVV10", "starting_structure": "a measured one from the Crystallography Open Database"}, "values": {"electron_mass_mₑ": 8.9, "electron_masses_by_direction_mₑ": {"at 2° from the normal to the bc plane": 4.2, "at 2° from c": 9.9, "along b": "over 50"}, "electron_density_of_states_mass_mₑ": 8.3, "effective_density_of_conduction_states_at_300_K_per_cm3": 6.1e+20, "conduction_bottom_at": "Γ", "distance_to_the_next_conduction_band_eV": 0.0, "hole_mass_mₑ": 2.2, "hole_masses_by_direction_mₑ": {"at 6° from c": 1.4, "at 6° from the normal to the bc plane": 1.6, "along b": "over 50"}, "hole_density_of_states_mass_mₑ": 2.8, "effective_density_of_valence_states_at_300_K_per_cm3": 1.2e+20, "valence_top_at": "Γ", "distance_to_the_next_valence_band_eV": 0.21}, "ground_state": {"method": "r²SCAN+rVV10", "program": "dft", "energy_above_hull_meV_per_atom": 146, "magnetic_order": "none"}, "notes_on_the_results": {"notes": ["Electrons, whose edge lies at Γ: 4.25 mₑ at 2° from the normal to the bc plane, 9.93 at 2° from c and 1800 along b, with a harmonic mean of 8.91. Their density-of-states mass, with all bands and valleys, is 8.35 mₑ. At the edge's own wavevector, the next band lies 0.26 eV higher. Among the states within 0.1 eV of the edge, that vertical distance falls to zero.", "Holes, whose edge lies at Γ: 1.37 mₑ at 6° from c, 1.64 at 6° from the normal to the bc plane and 72 along b, with a harmonic mean of 2.22. Their density-of-states mass, with all bands and valleys, is 2.76 mₑ. At the edge's own wavevector, the next band lies 0.34 eV lower. Among the states within 0.1 eV of the edge, that vertical distance falls to about 0.21 eV."], "on_the_method": {"known_error": "We have no test on bands as narrow as its electrons', whose masses depend strongly on the functional, and whose real carriers often hop as small polarons, while in our tests the holes' masses of nine semiconductors were 13% off HSE06's."}}, "run_times": {"this_property": ["r²SCAN+rVV10 single point with band energies, 6 runs (74 atoms, 20 k-points): from 10 s (bands at 1 k-point) to 87 s (bands at 320 k-points) on 16 vCPUs (AMD EPYC), summing to 4.7 min.", "BoltzTraP2, band interpolation and Boltzmann transport (74 atoms, 9 bands, 385 irreducible k-points): 6 s on 4 vCPUs (AMD EPYC).", "Together these used 76 vCPU-minutes."]}}